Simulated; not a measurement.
{"formula": "HfV2O6", "space_group": "C2/m", "property": "band gap and magnetic moments under pressure", "method": {"name": "r²SCAN+U (U = 1 eV on V), from cells of slightly less and more volume with the shape and atoms relaxed, at 0 K", "program": "dft", "known_error": "In our tests of r²SCAN on nine mostly stiff crystals without moments, the gap's dE/d ln V was on average 1.0 eV from the measured one and its dE/dP 7 meV per GPa, though a soft crystal's error per GPa can be many times that, and those tests say nothing of a magnet's slopes."}, "notes": ["The slopes leave out spin–orbit coupling, which can change them.", "The remaining notes are on the crystal's structure and ground state.", "r²SCAN+U can choose the wrong magnetic order, or give one to a crystal that really has none.", "A U can give moments to a compound with one d electron that really has none, as it does the metal SrVO₃, and VO₂, whose ions really pair."], "structure": {"cell": {"a": 10.33, "b": 3.385, "c": 7.069, "beta": 97.7}, "sites": [["Hf", "2a", 0, 0, 0], ["V", "4i", 0.2534, 0, 0.677], ["O", "4i", 0.1188, 0, 0.7857], ["O", "4i", 0.1926, 0, 0.4003], ["O", "4i", 0.397, 0, 0.8784]], "relaxed_in": "r²SCAN+U (U = 1 eV on V)", "starting_structure": "a calculated one from the Alexandria database"}, "values": {"gap_slope_with_pressure_meV_per_GPa": null, "gap_slope_with_log_volume_eV": null, "least_direct_gap_slope_with_log_volume_eV": null, "log_moment_slope_with_log_volume": null, "hydrostatic_bulk_modulus_GPa": null}, "ground_state": {"method": "r²SCAN+U", "program": "dft", "energy_above_hull_meV_per_atom": 57, "band_gap_eV": 1.41, "band_gap_with_spin_orbit_eV": 1.41, "magnetic_order": "antiferromagnetic"}, "notes_on_the_results": {"notes": ["Under pressure the structure rearranges, with atoms moving by up to 0.13 Å, so the numbers that follow may be far off, and don't count as results. With 2% less and more volume (steps of 0.02 in ln V), and the shape and atoms relaxed, in the same magnetic order, the pressure changes by +0.99 and −1.47 GPa, which is a bulk modulus of 61.6 GPa. Each 1% of volume changes a by 0.77%, b by 0.10% and c by 0.02%, and the angles too. The r²SCAN+U gap changes by 0 meV when squeezed and by +9 meV when stretched. Those make no single slope. The squeezed side alone gives a dE/d ln V of 0.00 eV and the stretched side 0.45, and neither counts as a result. The least direct gap changes by 0 meV when squeezed and by +7 meV when stretched, so its dE/d ln V is 0.17 eV and its dE/dP is −2.8 meV per GPa. The integral of the spin density's size, which is 0.27 μB per atom, changes by −0.12% when squeezed and by +0.32% when stretched, so d ln m/d ln V is 0.11."]}, "run_times": {"this_property": ["r²SCAN+U relaxation in a fixed cell, 7 runs (18 atoms, 150 k-points, spin-polarised): from 26 s (2 steps) to 72 s (6 steps) on 16 vCPUs (AMD EPYC), summing to 6.4 min.", "r²SCAN+U single point with band energies, 3 runs (18 atoms, 150 k-points, bands at 47 k-points, spin-polarised): 22 to 27 s each on 16 vCPUs (AMD EPYC), summing to 73 s.", "Together these used 2.0 vCPU-hours."]}}